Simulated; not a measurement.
{"formula": "CoNi3Zn", "space_group": "P2_1/m", "property": "magnetic ground state among collinear orders", "method": {"name": "r²SCAN", "program": "dft", "known_error": "On metals of V to Ni other than oxides and halides in our tests, it told rightly whether a magnet has a net moment or is an antiferromagnet in 82 of 96, made strong magnets' net moments 14% too large on average, and gave moments to 13 of 22 that have no magnetic order. Its competing phases and elements may have used any of our builds. Put on one zero, their energies agreed within 0.13 meV per atom in nine of ten, but about one magnetic run in fifty ended in another state."}, "notes": ["The moments are spins alone, and a site's is that within a sphere whose radius is about 0.4 of its atom's shortest bond.", "A label such as Ni1 counts that element's sites, in the structure's order.", "Moments that are too large can reverse the polarisation's sign, as they do in iron.", "r²SCAN puts the magnetic metals Cr, Fe and Co too low in energy beside many of their compounds, so one that has been made can seem unstable, most of all where that element is among its competing phases.", "In our tests r²SCAN made most magnetic metals' net moments too large, a few by over half. A weak moment can be several times too large, and even a large one may not be real."], "caution": "Some of these results are doubtful; see the notes after them.", "values": {"magnetic_order": "ferromagnetic", "kind_of_order_is_decided_in_this_method": true, "net_moment_μB_per_formula_unit": 3.27, "magnetisation_T": 0.69, "site_moments_μB": {"Co": 1.97, "Ni1": 0.48, "Ni2": 0.59, "Ni3": 0.56, "Zn": -0.03}, "spin_polarisation_at_fermi_level_percent": -61, "list_of_orders": [{"order": "parallel spins", "energy_meV_per_magnetic_atom": 0}, {"order": "spins opposed in none of the Co–Co pairs at 2.45 Å, none at 4.25 Å and all at 5.70 Å", "energy_meV_per_magnetic_atom": 19.1}, {"order": "spins opposed in none of the Co–Co pairs at 2.45 Å, all at 4.25 Å and none at 5.70 Å", "energy_meV_per_magnetic_atom": 40}, {"order": "spins opposed in none of the Co–Co pairs at 2.45 Å, all at 4.25 Å and all at 5.70 Å", "energy_meV_per_magnetic_atom": 43}, {"order": "spins opposed in all of the Co–Co pairs at 2.45 Å, none at 4.25 Å and none at 5.70 Å", "energy_meV_per_magnetic_atom": 90}]}, "structure": {"cell": {"a": 4.359, "b": 4.071, "c": 6.531, "beta": 108.35}, "sites": [["Co", "2e", 0.1325, 0.25, 0.089], ["Ni", "2e", 0.3366, 0.25, 0.4928], ["Ni", "2e", 0.5358, 0.25, 0.8975], ["Ni", "2e", 0.9286, 0.25, 0.7004], ["Zn", "2e", 0.7402, 0.25, 0.3005]], "relaxed_in": "r²SCAN", "starting_structure": "a calculated one from the Alexandria database"}, "ground_state": {"method": "r²SCAN", "program": "dft", "energy_above_hull_meV_per_atom": 74}, "notes_on_the_results": {"notes": ["By their coarse meshes of k-points, the list's energies can be several meV off.", "The polarisation is averaged over about 0.1 eV, and is negative since it favours the minority spin.", "This is the lowest state found from 15 collinear starts. The list's distances and energies, per magnetic atom, are from rougher runs with fewer k-points, on the structure relaxed from parallel spins. With the two compared states relaxed and with the full k-points, the best other state lies 18.6 meV per magnetic atom higher. The list leaves out further states, from +48 up. The atoms that count as magnetic here are all of the Co and 2/3 of the Ni."]}}